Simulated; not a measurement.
{"formula": "NaScSiS4", "space_group": "P2_1/m", "property": "spin–orbit splittings at the band edges", "method": {"name": "r²SCAN with spin–orbit coupling", "program": "dft", "known_error": "In our tests on 11 semiconductors with no atom heavier than tellurium, r²SCAN's split-off energies were typically 5% under the measured ones (in Carrier and Wei, arXiv:cond-mat/0403409), while its gaps are usually too narrow, and its spin splittings have had only one test against measurement (Sakano et al., arXiv:1205.3005)."}, "notes": ["The bands, and so the gap, were made self-consistent with spin–orbit coupling, with no atom moved.", "The crystal has an inversion, which with time reversal keeps every level twofold, so no band's spins are split.", "Coordinates of k are in the reciprocal axes of the conventional cell.", "The remaining notes are on the crystal's structure and ground state.", "The gap in r²SCAN is typically 20 to 30% too narrow, by our tests."], "structure": {"cell": {"a": 6.165, "b": 6.577, "c": 7.724, "beta": 106.34}, "sites": [["Na", "2e", 0.2388, 0.25, 0.0571], ["Sc", "2e", 0.2186, 0.25, 0.5515], ["Si", "2e", 0.7541, 0.25, 0.6738], ["S", "2e", 0.5472, 0.25, 0.8452], ["S", "2e", 0.5471, 0.25, 0.4077], ["S", "4f", 0.0098, 0.504, 0.2818]], "relaxed_in": "r²SCAN", "starting_structure": "a calculated one from the Alexandria database"}, "values": {"r²SCAN_gap_without_the_coupling_eV": 2.21, "r²SCAN_gap_with_the_coupling_eV": 2.21, "valence_top_at": "Γ", "conduction_bottom_at": "near k = (0.5, 0, −0.04)", "valence_spin_splitting_meV": 0, "valence_spin_splitting_coefficient_α_eV_Å": 0, "conduction_spin_splitting_meV": 0, "conduction_spin_splitting_coefficient_α_eV_Å": 0}, "ground_state": {"method": "r²SCAN", "program": "dft", "energy_above_hull_meV_per_atom": 53, "magnetic_order": "none"}, "notes_on_the_results": {"notes": ["Without the coupling, neither edge is a threefold level that lies clear of the other bands, so no split-off energy is given."]}, "run_times": {"this_property": ["r²SCAN+SOC single point with band energies (14 atoms, 30 k-points, with a search for the band edges over many further k-points): 19 s on 16 vCPUs (Intel Xeon)."]}}